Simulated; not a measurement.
{"formula": "Ti3TeI4Br3", "space_group": "P3m1", "property": "band gap", "method": {"name": "HSE06, without phonons or spin–orbit coupling, but for the values that name the coupling", "program": "dft", "known_error": "In our tests on 44 magnetic insulators of 3d metals, HSE06 missed the measured gap, mostly an edge of absorption, by 0.7 eV on average, and was usually too wide."}, "notes": ["Whether the gap is direct is judged in the zone of the magnetic cell, which is twice as large as the crystal's primitive cell and folds its bands.", "HSE06 can hold up moments and open a false gap in a compound that is really a metal, as many with one d electron or a mixed valence are.", "That is with the moments along c, and is only an estimate, since a magnet's band edges may be other states in the two methods.", "The remaining notes are on the crystal's structure and ground state.", "r²SCAN+U+rVV10 can choose the wrong magnetic order, or give one to a crystal that really has none.", "A U can give moments to a compound with one d electron that really has none, as it does the metal SrVO₃, and VO₂, whose ions really pair."], "values": {"band_gap_eV": 1.97, "gap_type": "indirect", "least_direct_gap_eV": 2.13, "band_gap_with_spin_orbit_eV": 1.92, "sizes_of_the_largest_moments_within_atomic_spheres_μB": {"Ti": 0.88}}, "structure": {"cell": {"a": 7.917, "c": 6.543}, "sites": [["Ti", "3d", 0.1662, 0.8338, 0], ["Te", "1a", 0, 0, 0.2413], ["I", "1b", "1/3", "2/3", 0.7234], ["I", "3d", 0.8337, 0.1663, 0.7466], ["Br", "3d", 0.4887, 0.5113, 0.2126]], "relaxed_in": "r²SCAN+U+rVV10 (U = 1.4 eV on Ti)", "starting_structure": "a calculated one, made by putting other elements into a structure from the Materials Project or the Crystallography Open Database and relaxing it with the learned potential PET-OMat"}, "ground_state": {"method": "r²SCAN+U+rVV10", "program": "dft", "energy_above_hull_meV_per_atom": 26, "band_gap_eV": 1.35, "band_gap_with_spin_orbit_eV": 1.31, "magnetic_order": "antiferromagnetic"}, "notes_on_the_results": {"notes": ["The gap with spin–orbit coupling is HSE06's, less the 0.05 eV that the coupling takes from the gap in r²SCAN+U+rVV10 on this structure."]}, "run_times": {"this_property": ["HSE06 single point with band energies (22 atoms, 12 k-points, bands at 8 k-points, spin-polarised): 5.9 min on 32 vCPUs (Intel Xeon)."]}}